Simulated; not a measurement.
{"formula": "Zr2Ni2As3", "space_group": "C2/m", "property": "electric field gradients and quadrupole couplings", "method": {"name": "r²SCAN", "program": "our DFT code", "known_error": "In our tests on 74 crystals, 83 quadrupole couplings of various elements lay typically 10% from the measured ones, and within 25% four times in five, though small ones can be far off."}, "notes": ["The gradients are for atoms at rest. Vzz is the tensor's principal value of largest size. A coupling is the size of eQVzz/h, for the isotope's tabulated quadrupole moment Q (Stone, IAEA, INDC(NDS)-0833, 2021). A site's number counts its element's sites in the structure's order."], "caution": "Some of these results are doubtful; see the notes after them.", "values": {"sites": {"Zr1": {"Vzz_1e21_V_per_m2": 6.38, "asymmetry": 0.84, "isotope": "91Zr", "quadrupole_coupling_size_MHz": 27.2, "highest_NQR_line_MHz": 7.37}, "Zr2": {"Vzz_1e21_V_per_m2": 2.97, "asymmetry": 0.78, "isotope": "91Zr", "quadrupole_coupling_size_MHz": 12.6, "highest_NQR_line_MHz": 3.46}, "Ni1": {"Vzz_1e21_V_per_m2": 1.65, "asymmetry": 0.69, "isotope": "61Ni", "quadrupole_coupling_size_MHz": 6.46, "highest_NQR_line_MHz": 3.48}, "Ni2": {"Vzz_1e21_V_per_m2": 1.68, "asymmetry": 0.39, "isotope": "61Ni", "quadrupole_coupling_size_MHz": 6.59, "highest_NQR_line_MHz": 3.38}, "As1": {"Vzz_1e21_V_per_m2": 2.51, "asymmetry": 0.33, "Vzz_axis": "at 65° to its shortest bond (to Ni)", "isotope": "75As", "quadrupole_coupling_size_MHz": 18.8, "highest_NQR_line_MHz": 9.59}, "As2": {"Vzz_1e21_V_per_m2": 6.31, "asymmetry": 0.37, "Vzz_axis": "at 63° to its shortest bond (to Ni)", "isotope": "75As", "quadrupole_coupling_size_MHz": 47.5, "highest_NQR_line_MHz": 24.3}, "As3": {"Vzz_1e21_V_per_m2": 6.93, "asymmetry": 0.24, "Vzz_axis": "at 85° to its shortest bond (to Ni)", "isotope": "75As", "quadrupole_coupling_size_MHz": 52.1, "highest_NQR_line_MHz": 26.3}}}, "structure": {"cell": {"a": 13.812, "b": 3.777, "c": 10.681, "beta": 122.97}, "sites": [["Zr", "4i", 0.0905, 0, 0.4399], ["Zr", "4i", 0.241, 0, 0.8485], ["Ni", "4i", 0.0953, 0, 0.1748], ["Ni", "4i", 0.4507, 0, 0.1857], ["As", "4i", 0.1054, 0, 0.9651], ["As", "4i", 0.3321, 0, 0.6753], ["As", "4i", 0.398, 0, 0.3572]], "relaxed_in": "r²SCAN", "starting_structure": "a calculated one from the Alexandria database"}, "ground_state": {"method": "r²SCAN", "program": "our DFT code", "energy_above_hull_meV_per_atom": 37, "magnetic_order": "none"}, "notes_on_the_results": {"notes": ["By Löwdin's projections, As1's p orbital along the axis of Vzz holds 1.29 electrons, and the two across it 1.32 each on average; As2's p orbital along the axis of Vzz holds 1.28 electrons, and the two across it 1.31 each on average; As3's p orbital along the axis of Vzz holds 1.19 electrons, and the two across it 1.31 each on average. These counts move charge from anions to cations, so they compare only between sites with like neighbours, and to about 0.03 electron. In our tests an imbalance of under 0.2 electron followed the gradient poorly.", "The gradient at Ni1 and Ni2 is less sure than the known error says. In our repeats of gradients over 0.3 × 10²¹ V/m² that passed our other checks, our DFT code's and VASP's sizes differed by over a quarter at 17 of 48 sites of Ni and 12 of 44 of Ir, against 4% of all others.", "At Zr1, Zr2, Ni1 and Ni2, a coarser mesh of k-points may change the gradient by up to a quarter, or by 0.04 × 10²¹ V/m² where it is small.", "Where the asymmetry is near 1, Vzz's sign and axis say little."]}, "run_times": {"this_property": ["Our DFT code, r²SCAN single point with electric field gradients, 2 runs (14 atoms): 23 s (432 k-points) and 45 s (864 k-points) on 16 vCPUs (AMD EPYC).", "Our DFT code, r²SCAN single point (14 atoms, 432 k-points): 29 s on 16 vCPUs (AMD EPYC).", "Together these used 26 vCPU-minutes."]}}